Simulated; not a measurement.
{"formula": "Sc5Co", "space_group": "C2/m", "property": "magnetic moments under pressure", "method": {"name": "r²SCAN, from cells of slightly less and more volume with the shape and atoms relaxed, at 0 K", "program": "dft", "known_error": "In our tests of r²SCAN on three strongly magnetic metals, the net moment's fall with pressure was within 12% of the measured one in two of them, but three times too small in YFe₂, and in 29 crystals whose d ln m/d ln V was 1 or more, another meta-GGA found no magnetic order in half, and typically differed by a factor of two in the rest."}, "notes": ["The remaining notes are on the crystal's structure and ground state.", "r²SCAN puts the magnetic metals Cr, Fe and Co too low in energy beside many of their compounds, so one that has been made can seem unstable, most of all where that element is among its competing phases.", "r²SCAN can give a metal moments that are too large, or that the real one lacks, and can choose the wrong order."], "values": {"log_moment_slope_with_log_volume": 1.11, "hydrostatic_bulk_modulus_GPa": 60.1}, "structure": {"cell": {"a": 11.111, "b": 3.299, "c": 7.731, "beta": 112.15}, "sites": [["Sc", "2a", 0, 0, 0], ["Sc", "4i", 0.3326, 0, 0.2124], ["Sc", "4i", 0.3661, 0, 0.628], ["Co", "2c", 0, 0, 0.5]], "relaxed_in": "r²SCAN", "starting_structure": "a calculated one from the Alexandria database"}, "ground_state": {"method": "r²SCAN", "program": "dft", "energy_above_hull_meV_per_atom": 36, "magnetic_order": "ferromagnetic"}, "notes_on_the_results": {"notes": ["With 2% less and more volume (steps of 0.02 in ln V), and the shape and atoms relaxed, in the same magnetic order, the pressure changes by +1.25 and −1.16 GPa, which is a bulk modulus of 60.1 GPa. Each 1% of volume changes a by 0.33%, b by 0.26% and c by 0.42%, and the angles too.", "The integral of the spin density's size, which is 0.60 μB per atom, changes by −2.32% when squeezed and by +2.13% when stretched, so d ln m/d ln V is 1.11. The net moment changes by +0.003 and −0.003 μB per formula unit."]}, "run_times": {"this_property": ["r²SCAN relaxation in a fixed cell, 7 runs (6 atoms, 800 k-points, spin-polarised): from 24 s (1 step) to 1.7 min (3 steps) on 16 vCPUs, summing to 5.5 min."]}}